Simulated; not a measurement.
{"formula": "PdAlO2", "space_group": "R-3m", "property": "optical response and colour of a metal", "method": {"name": "r²SCAN", "program": "dft", "known_error": "In our tests on 21 metals, its reflectance near 633 nm missed the measured one by 4 percentage points in the median, but by 19 to 28 in copper, TiN and AuAl₂, and in an earlier test by 38 in VN."}, "notes": ["The spectrum is that of independent particles, without local fields or spin–orbit coupling. The free electrons' damping isn't calculated, but taken as 0.1 eV. The transitions between bands are smeared by 0.1 eV, and their lifetimes, which would smooth peaks and dips, are left out.", "The lowest plasmon is taken as the first energy at which ε₁ rises through zero with an ε₂ under 2, or under 5 if that zero is sharp. The strongest peak of energy loss can lie far higher."], "values": {"unscreened_plasma_energy_of_free_electrons_eV": 4.05, "least_unscreened_plasma_energy_over_polarisations_eV": 1.07, "polarisation_of_plasmon_and_onset": "across c", "lowest_plasmon_eV": 3.23, "interband_onset_eV": 0.54, "width_of_clear_window_above_plasmon_eV": 0.32, "reflectance_percent": {"450 nm": 29, "550 nm": 29, "633 nm": 34, "650 nm": 35}, "permittivity_at_633_nm": {"ε1": 1.3, "ε2": 3.3}, "dip_in_reflectance": {"wavelength_nm": 500, "reflectance_percent": 28}, "interband_ε2": {"0.5 eV": 0.3, "0.75 eV": 4.4, "1 eV": 5.3, "1.25 eV": 4.3, "1.5 eV": 3.4, "2 eV": 3.0, "3 eV": 3.6, "5 eV": 3.8}, "colour_CIELAB": {"L*": 61, "a*": 6, "b*": -1, "C*": 6}, "sunlight_absorbed_by_an_opaque_piece_percent": 58, "daylight_through_a_10_nm_film_percent": 62, "width_of_hyperbolic_range_eV": 1.05, "absorption_of_a_small_sphere_in_water_um2_per_um3": {"400 to 700 nm": 31, "700 to 1350 nm": 12}, "mean_interband_ε2_from_800_to_2500_nm": 3.9}, "structure": {"cell": {"a": 2.83, "c": 17.925}, "sites": [["Pd", "3a", 0, 0, 0], ["Al", "3b", 0, 0, 0.5], ["O", "6c", 0, 0, 0.1131]], "relaxed_in": "r²SCAN", "starting_structure": "a calculated one from the Alexandria database"}, "ground_state": {"method": "r²SCAN", "program": "dft", "energy_above_hull_meV_per_atom": 0, "magnetic_order": "none"}, "notes_on_the_results": {"notes": ["A reflectance is a flat surface's at normal incidence, and the colour is that of its mirror reflection in daylight. They and ε are means over polarisations. The film is free-standing, and the sunlight is AM1.5G. The sphere is far smaller than the wavelength, and a value for a range is a mean over photon energy. The dip is the lowest clear local minimum from 390 to 750 nm, and its place is only rough.", "The crystal is so anisotropic that the film is calculated from the whole tensor of ε, and not from its mean. The film's value is the daylight that passes through flat grains which are much wider than the wavelength, averaged over all their orientations, for unpolarised light that falls face on. A single crystal 10 nm thick would pass 56 to 70%, depending on its orientation. A film whose grains are far smaller than its thickness would pass 62%, by Bruggeman's effective medium. We haven't tested either model of the grains against a measured film, and grains of a size between them can give a value outside both.", "The free electrons' plasma energy is 4.05 eV (4.9 across c and 1.1 along c). The plasmon is given for light polarised across c, where the crystal conducts best. That polarisation's ε₁ first rises through zero at 2.39 eV, but with an ε₂ of 4.5 that is too damped to count as a plasmon. With such a loss a zero counts only if its width is under a fifth of its energy, and this one's width is more than that energy. The lowest zero that is sharp, or has little loss, is the plasmon at 3.23 eV. By axis, the lowest plasmons are: 3.23 eV (a zero at 2.39 eV is too damped) across c and 0.41 eV along c.", "Up to 8 eV, the mean ε₂ of the transitions between bands has local peaks of 5.4 at 1.0 eV, 4.7 at 2.8 eV, 6.4 at 4.2 eV and 3.0 at 6.6 eV. For light polarised across c, the ε₂ of the transitions between bands first reaches 1 at 0.54 eV. It stays under 1 from the plasmon up to 3.55 eV, which is a clear window of 0.32 eV.", "At 633 nm, by axis, ε is −1.7 + 4.6i across c and 7.4 + 0.54i along c. Depending on the polarisation, it reflects 40% across c and 21% along c, a contrast of 18 points by the unrounded values.", "Between 0.5 and 5 eV, a small sphere of it in water absorbs with its most prominent peak at 3.04 eV, where its cross-section for each volume is 65 μm² per μm³ and ε is −1.9 + 2.6i for the polarisation that absorbs most. By 5 eV that cross-section has risen further, to 80. The sphere's plasmon needs ε₁ near −3.5 and a small ε₂.", "From 0.46 eV to 1.51 eV the crystal is hyperbolic: ε₁ is negative for one polarisation and positive for another, and in both larger in size than ε₂. The loss matters least at 0.55 eV, where ε is −64 + 15i across c and 2.9 + 0.68i along c. Its lower end is set by the positive ε₁, and just beyond it ε is 1.1 + 1.2i along c. Its upper end is set by the negative ε₁, and just beyond it ε is −5.5 + 5.6i across c."]}, "run_times": {"this_property": ["r²SCAN single point with independent-particle optics (4 atoms, 1,350 k-points, 20 empty bands): 3.4 min on 4 vCPUs (AMD EPYC)."]}}